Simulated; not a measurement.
{"reaction": "PbH → Pb + H", "what": "Loss of H from lead monohydride as a radical, in the gas", "about": "Each species is calculated as one uncharged molecule in vacuum, in its lowest form found, whatever its form in a real solid, liquid or vapour. Molecules are chosen to fill series, and some have never been made.", "series": ["Loss of H from MH as a radical, in the gas", "Loss of X from PbX as a radical, in the gas", "Loss of H from PbHₙ as a radical, in the gas"], "method": {"program": "The DFT code, in Gaussian basis sets, with all electrons and scalar relativity (X2C).", "structures": "Shapes, conformers and spins were searched with the learned potential OrbMol-v2. The lowest few of each spin were then relaxed in PBE0-D3(BJ), which also gave the harmonic vibrations. That used x2c-TZVPPall on C and H, and the energies' basis on other atoms.", "energies": "Single points on those structures, each with a search for lower electronic states, in x2c-TZVPPall (quadruple zeta from K on) with added diffuse functions, and with no counterpoise correction. Open shells are unrestricted, and so is a singlet where that lowers it. Each species has the spin that is lowest in ωB97M-V, which is the main method. ωB97M(2) is a double hybrid.", "CCSD(T)": "On restricted Hartree–Fock orbitals, in x2c-TZVPPall, plus MP2's change on going to x2c-QZVPPall with added diffuse functions. Hf to Hg instead have cc-pwCVTZ-PP and cc-pwCVQZ-PP, with core potentials. The valence is correlated, with any shells just under it, and the rest is frozen. It isn't extrapolated to a complete basis.", "thermal_terms": "An ideal gas at 1 bar, of rigid rotors with PBE0-D3(BJ)'s unscaled harmonic vibrations. The entropy of modes under about 100 cm⁻¹ is damped by Grimme's formula. Only one conformer counts, so entropies and free energies of floppy molecules are rough. All the methods share these terms, and the spin–orbit shift.", "charges_and_bond_orders": "Intrinsic charges and spin populations come from the DFT code's own form of intrinsic atomic orbitals, and bond orders are Wiberg–Mayer indices in similar orbitals.", "spin_orbit_coupling": "Its shift is that of self-consistent two-component PBE0, in a triple-zeta basis with spin–orbit core potentials on heavy atoms. A light degenerate radical has its first-order lowering instead, and a free F, Cl or Br atom has its hydride's shift plus that lowering (an atom's from the DFT code's built-in PBE atom)."}, "check_against_measurements": "On 36 measured main-group bond enthalpies (nearly all to H, halogens or alkyls, and none of them to Ga or In), ωB97M-V is off by a mean of 10 kJ/mol (3.1%), and passes the marks that were set beforehand. Its changes between like molecules are 18% off, and 40 of the 40 clear ones have the right sign. The other methods' mean errors are PBE0-D3(BJ) 4.7% on 39, r²SCAN-D4 5.4% on 39, ωB97M(2) 3.3%, CCSD(T) 3.3% on 38. Cases that the two ωB97M functionals were probably fitted to don't count for those.", "check_of_the_search": "Of 139 random reactions that were searched again, with 2.5 times the effort and other random starts, 0 of 263 species and 2 of 32 saddles came out over 4 kJ/mol lower. The largest fall in a barrier was 41 kJ/mol (13%). The reaction enthalpies moved by a mean of 0.1 kJ/mol (0.04%). That leaves out 1 whose repeat hadn't ended.", "doubts": ["PbH has a degenerate ground state, whose spin–orbit lowering (about 39 kJ/mol to first order) is treated only roughly, and may be missed in part or wholly. Every method shares that error.", "Pb has a degenerate ground state, whose spin–orbit lowering (about 110 kJ/mol to first order) is treated only roughly, and may be missed in part or wholly. Every method shares that error."], "products_less_reactants": {"enthalpy_at_298_K_kJ_per_mol": {"ωB97M-V": 181.1, "PBE0-D3(BJ)": 173.6, "r²SCAN-D4": 178.6, "ωB97M(2)": 177.2, "CCSD(T)": 178.6}, "agreement": "The 5 values agree on its sign. They span 7 kJ/mol, or 4% of ωB97M-V's.", "its_parts_kJ_per_mol": {"ωB97M-V electronic energy": 244.6, "spin–orbit shift": -57.6, "PBE0-D3(BJ) zero-point energy": -9.6, "heating to 298 K": 3.7}, "PBE0-D3(BJ)_entropy_at_298_K_J_per_mol_K": 69, "ωB97M-V_Gibbs_energy_at_1_bar_kJ_per_mol": {"298 K": 160, "500 K": 146, "700 K": 130}, "D3(BJ)_dispersion's_part_of_PBE0's_value_kJ_per_mol": 1.1}, "the_broken_bond_in_PBE0-D3(BJ)": {"ligand": "H", "distances_Å": {"Pb–H": 1.845}, "bond_order": 0.98, "relaxed_force_constant_N_per_m": 153, "ligand's_intrinsic_charge_e": -0.16, "ligand's_Bader_charge_e": -0.38, "electronic_energy_to_part_the_unrelaxed_fragments_kJ_per_mol": 237, "their_relaxation_afterwards_kJ_per_mol": {"the rest": 0, "the ligand": 0}}, "ceilings_on_the_rate": {"method": "A rough ceiling, as no path was searched: the equilibrium constant, times the rate at which the two products would rejoin if every collision of hard spheres 5 Å across did so, and at most kT/h. A barrier to rejoining, a change of spin or the need to line up makes the real rate lower, perhaps by powers of ten. It's the forward rate alone, in the high-pressure limit, so a small molecule at a reactor's pressure can be far slower, and a surface far faster. The rates aren't checked against measurements, and an error of 10 kJ/mol changes one 8-fold at 300 °C. The methods share their entropies, whose error can be tenfold too, and isn't in the spread.", "200 °C": {"log10_of_the_rate_per_s": {"ωB97M-V": -5.7, "PBE0-D3(BJ)": -4.9, "r²SCAN-D4": -5.5, "ωB97M(2)": -5.3, "CCSD(T)": -5.5}, "spread_across_methods_in_powers_of_ten": 0.8, "in_ωB97M-V": {"set_by": "the products' parting", "ΔH_kJ_per_mol": 183, "log10_of_the_prefactor_of_exp(−ΔH/RT)_per_s": 14.5}}, "300 °C": {"log10_of_the_rate_per_s": {"ωB97M-V": -2.2, "PBE0-D3(BJ)": -1.6, "r²SCAN-D4": -2.0, "ωB97M(2)": -1.9, "CCSD(T)": -2.0}, "spread_across_methods_in_powers_of_ten": 0.7, "in_ωB97M-V": {"set_by": "the products' parting", "ΔH_kJ_per_mol": 184, "log10_of_the_prefactor_of_exp(−ΔH/RT)_per_s": 14.6}}, "400 °C": {"log10_of_the_rate_per_s": {"ωB97M-V": 0.2, "PBE0-D3(BJ)": 0.8, "r²SCAN-D4": 0.4, "ωB97M(2)": 0.5, "CCSD(T)": 0.4}, "spread_across_methods_in_powers_of_ten": 0.6, "in_ωB97M-V": {"set_by": "the products' parting", "ΔH_kJ_per_mol": 185, "log10_of_the_prefactor_of_exp(−ΔH/RT)_per_s": 14.6}}}, "species": [{"species": "PbH", "name": "lead monohydride", "formula": "HPb", "spin": "doublet", "⟨S²⟩_in_ωB97M-V": 0.753, "spins_tried": ["doublet", "quartet"], "starts_relaxed": {"by the learned potential": 18, "by DFT, until clearly higher": 2}, "in_PBE0-D3(BJ)": {"bonds_to_the_centre": [{"ligand": "H", "count": 1, "distances_Å": {"Pb–H": 1.845}, "bond_order": 0.98, "relaxed_force_constant_N_per_m": 153, "ligand's_intrinsic_charge_e": -0.16}], "centre's_charge_e": {"intrinsic": 0.16, "Bader": 0.38}, "centre's_intrinsic_spin_population": 1.03, "dipole_moment_D": 1.05, "highest_filled_level_eV": -4.74, "orbital_gap_eV": 1.78, "zero_point_energy_kJ_per_mol": 9.6, "entropy_at_298_K_J_per_mol_K": 221, "strongest_harmonic_infrared_bands_[cm⁻¹,km/mol]": [[1610, 515]], "atoms_Å": "Pb 0.000 0.000 0.000; H -0.112 0.987 1.554"}}, {"species": "Pb", "name": "lead atom", "formula": "Pb", "spin": "triplet", "⟨S²⟩_in_ωB97M-V": 2.004, "spins_tried": ["singlet", "triplet"], "electronic_energies_of_other_low_spins_over_this_one_kJ_per_mol": {"broken-symmetry singlet (a mixture of spins, with ⟨S²⟩ = 1.01 in ωB97M-V)": {"ωB97M-V": 20.3, "PBE0-D3(BJ)": 26.5, "r²SCAN-D4": 22.1, "ωB97M(2)": 25.0}}, "in_PBE0-D3(BJ)": {"centre's_intrinsic_spin_population": 2.0, "dipole_moment_D": 0.0, "highest_filled_level_eV": -4.8, "orbital_gap_eV": 1.74, "zero_point_energy_kJ_per_mol": 0.0, "entropy_at_298_K_J_per_mol_K": 175, "atoms_Å": "Pb 0.000 0.000 0.000"}}, {"species": "H", "name": "hydrogen atom", "formula": "H", "smiles": "[H]", "spin": "doublet", "⟨S²⟩_in_ωB97M-V": 0.75}], "run_times": ["search over shapes, conformers and spins, with the learned potential OrbMol-v2 (2 atoms): 11 s on 4 vCPUs (Intel Xeon).", "PBE0-D3(BJ) relaxations and vibrations, in the DFT code, 3 runs (1 to 2 atoms): 4 to 70 s each on 4 vCPUs (AMD EPYC, Intel Xeon).", "single points in four functionals, with PBE0's charges and bond orders, in the DFT code, 4 runs (1 to 2 atoms): 7 to 66 s each on 4 vCPUs (AMD EPYC, Intel Xeon).", "PBE0 single points without and with spin–orbit coupling, in the DFT code, 3 runs (1 to 2 atoms): 3 to 10 s each on 4 vCPUs (AMD EPYC).", "CCSD(T) in a triple-zeta basis, and MP2 in a quadruple-zeta one, in the DFT code, 3 runs (1 to 2 atoms): 2 to 21 s each on 4 vCPUs (AMD EPYC).", "PBE0-D3(BJ) single points of the two unrelaxed fragments, in the DFT code (1 atoms): 12 s on 4 vCPUs (AMD EPYC)."]}